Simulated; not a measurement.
{"formula": "CaAl2Si2O8", "space_group": "P-3c1", "property": "electric field gradients and quadrupole couplings", "method": {"name": "r²SCAN", "program": "dft", "known_error": "In our tests on 74 crystals, 83 quadrupole couplings of various elements lay typically 10% from the measured ones, and within 25% four times in five, though small ones can be far off."}, "notes": ["The gradients are for atoms at rest. Vzz is the tensor's principal value of largest size. A coupling is the size of eQVzz/h, for the isotope's tabulated quadrupole moment Q (Stone, IAEA, INDC(NDS)-0833, 2021). A site's number counts its element's sites in the structure's order.", "The remaining notes are on the crystal's structure and ground state.", "The gap in r²SCAN is typically 20 to 30% too narrow, by our tests."], "caution": "Some of these results are doubtful; see the notes after them.", "structure": {"cell": {"a": 5.111, "c": 14.725}, "sites": [["Ca", "2b", 0, 0, 0], ["Al", "4d", "1/3", "2/3", 0.1409], ["Si", "4d", "1/3", "2/3", 0.3641], ["O", "4d", "1/3", "2/3", 0.2565], ["O", "12g", 0.0135, 0.3908, 0.4034]], "relaxed_in": "r²SCAN", "starting_structure": "a calculated one from the Materials Project"}, "values": {"sites": {"Ca": {"Vzz_1e21_V_per_m2": -0.47, "asymmetry": 0.0, "isotope": "43Ca", "quadrupole_coupling_size_MHz": 0.466, "highest_NQR_line_MHz": 0.1}, "Al": {"Vzz_1e21_V_per_m2": -1.0, "asymmetry": 0.0, "Vzz_axis": "along c (towards a neighbouring O)", "isotope": "27Al", "quadrupole_coupling_size_MHz": 3.54, "highest_NQR_line_MHz": 1.06}, "Si": {"Vzz_1e21_V_per_m2": -1.17, "asymmetry": 0.0}, "O1": {"Vzz_1e21_V_per_m2": 7.5, "asymmetry": 0.0, "isotope": "17O", "quadrupole_coupling_size_MHz": 4.65, "highest_NQR_line_MHz": 1.39}, "O2": {"Vzz_1e21_V_per_m2": 5.21, "asymmetry": 0.89, "isotope": "17O", "quadrupole_coupling_size_MHz": 3.23, "highest_NQR_line_MHz": 0.869}}}, "ground_state": {"method": "r²SCAN", "program": "dft", "energy_above_hull_meV_per_atom": 1, "magnetic_order": "none"}, "notes_on_the_results": {"notes": ["By Löwdin's projections, Al's p orbital along the axis of Vzz holds 0.39 electrons, and the two across it 0.38 each on average. These counts move charge from anions to cations, so they compare only between sites with like neighbours, and to about 0.03 electron. In our tests an imbalance of under 0.2 electron followed the gradient poorly.", "Where the asymmetry is near 1, Vzz's sign and axis say little."]}, "run_times": {"this_property": ["r²SCAN single point with electric field gradients (26 atoms, 144 k-points): 16 s on 4 vCPUs (AMD EPYC).", "r²SCAN single point (26 atoms, 144 k-points): 23 s on 4 vCPUs (AMD EPYC).", "Together these used 2.6 vCPU-minutes."]}}